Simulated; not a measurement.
{"formula": "LaGdCu2O2Te2", "space_group": "P4mm", "property": "altermagnetism and spin splitting", "method": {"name": "r²SCAN", "program": "dft", "known_error": "Its classing of a given order agreed with a second analysis for all 137 antiferromagnets in our tests, so it is as sure as the calculated order and structure."}, "notes": ["In the calculated order, spins are opposed in all of the Gd–Gd pairs at 4.10 Å and in none at 5.80 Å. The real crystal's pattern can be another.", "The values leave out spin–orbit coupling.", "The remaining notes are on the crystal's structure and ground state.", "The gap in r²SCAN is typically 20 to 30% too narrow, by our tests.", "With spin–orbit coupling a gap in r²SCAN is usually too narrow, so it needn't be nearer the real one than the gap without.", "r²SCAN can choose the wrong magnetic order, or give one to a crystal that really has none."], "values": {"is_altermagnet": false, "largest_spin_moment_within_a_sphere_μB": 6.86}, "structure": {"cell": {"a": 4.099, "c": 9.388}, "sites": [["La", "1a", 0, 0, 0], ["Gd", "1b", 0.5, 0.5, 0.2443], ["Cu", "2c", 0.5, 0, 0.6214], ["O", "2c", 0.5, 0, 0.1308], ["Te", "1a", 0, 0, 0.4431], ["Te", "1b", 0.5, 0.5, 0.7991]], "relaxed_in": "r²SCAN", "starting_structure": "a calculated one from the Open Quantum Materials Database"}, "ground_state": {"method": "r²SCAN", "program": "dft", "energy_above_hull_meV_per_atom": 29, "magnetic_order": "antiferromagnetic"}, "notes_on_the_results": {"notes": ["It isn't an altermagnet, since a translation takes one spin's atoms to the other's, which makes the two spins' bands the same at every k-point. None of the orders that were searched is one."]}}